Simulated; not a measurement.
{"formula": "TlAg2MoBr8", "space_group": "P-1", "property": "Bader charges", "method": {"name": "r²SCAN+U+rVV10 (U = 2.7 eV on Mo), with Bader's analysis of the density", "program": "our DFT code", "known_error": "In our tests on over 100 crystals, our DFT code's and VASP's mean charges of an element differed by 0.01 e in the median, and by about 0.3 e at most, in perchlorates, where our DFT code's match a calculation with all the electrons."}, "notes": ["Sites are numbered by element in the order of the structure's list, and are given only where an element's atoms differ by 0.05 e or more.", "A Bader charge is not an oxidation state: in a salt it's usually smaller, and in an alloy it also counts how the atoms share the space.", "Our own script averages the atoms' charges, and gives any maximum of the density on a bond between two like atoms of a non-metal or metalloid to those atoms.", "The values leave out spin–orbit coupling.", "The remaining notes are on the crystal's structure and ground state.", "r²SCAN+U+rVV10 can choose the wrong magnetic order, or give one to a crystal that really has none."], "caution": "The crystal's structure or ground state is in some doubt; see the notes after the results.", "values": {"mean_charges_e": {"Tl": 1.12, "Ag": 0.53, "Mo": 1.55, "Br": -0.47}, "charges_of_unlike_sites_e": {"Br1": -0.48, "Br2": -0.46, "Br3": -0.52, "Br4": -0.4}, "mean_basin_volumes_Å3": {"Tl": 20.0, "Ag": 19.9, "Mo": 15.2, "Br": 33.2}}, "structure": {"cell": {"a": 6.981, "b": 6.574, "c": 7.999, "alpha": 72.05, "beta": 89.94, "gamma": 79}, "sites": [["Tl", "1a", 0, 0, 0], ["Ag", "2i", 0.498, 0.0065, 0.254], ["Mo", "1b", 0, 0, 0.5], ["Br", "2i", 0.1042, 0.2564, 0.2037], ["Br", "2i", 0.1094, 0.2493, 0.6696], ["Br", "2i", 0.3487, 0.7504, 0.5607], ["Br", "2i", 0.3605, 0.7516, 0.0645]], "relaxed_in": "r²SCAN+U+rVV10 (U = 2.7 eV on Mo)", "starting_structure": "a calculated one from the Alexandria database"}, "ground_state": {"method": "r²SCAN+U+rVV10", "program": "our DFT code", "energy_above_hull_meV_per_atom": 9, "magnetic_order": "antiferromagnetic"}, "notes_on_the_results": {"notes": ["The remaining notes are on the crystal's structure and ground state.", "The crystal's relaxation moved far from the starting structure.", "The gap in r²SCAN+U+rVV10 may be too narrow, but a U on Mo or W can also open a gap in a crystal that is really a metal."]}, "run_times": {"this_property": ["Our DFT code, r²SCAN+U+rVV10 single point with Bader charges (24 atoms, 72 k-points, spin-polarised): 2.3 min on 16 vCPUs (Intel Xeon)."]}}